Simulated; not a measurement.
{"formula": "Lu2Mo3O12", "space_group": "Pbcn", "property": "point defect", "of": {"defect": "Zr on Lu's site"}, "method": {"name": "HSE06 supercell at one k-point, with the atoms held where r²SCAN left them after a search in PBEsol, and corrected for its size", "program": "VASP 6.6.1, with our DFT code for the band gap and the permittivities, and pydefect 0.10.1 for the correction"}, "notes": ["Charges from +1 to −3 were calculated, in a supercell of 68 atoms whose images lie 9.9 Å apart. There, at one mean-value k-point, away from Γ, VASP relaxed 21 defect structures with PBEsol, and then, with r²SCAN, the best at each charge that the defect held. A relaxation stops, often at its first step in the second functional, once it is predicted to gain under 4 meV more in the first or 8 meV in the second, and that gain is counted. One that runs out of steps may have up to 50 meV left. The size correction (after Kumagai and Oba) uses a static permittivity of 6.7 to 7.3 by axis.", "VASP then ran HSE06 on five of the defect's structures and on the perfect cell, with the atoms held. Those are the states that were stable in r²SCAN or might become so, with any other spin that lay lowest in PBEsol but that neither of the two could hold, and the hybrid hasn't tested any other charge. The valence-band top is the perfect cell's highest level, moved by r²SCAN's step from its k-point to the true top, and the gap of 5.5 eV is HSE06's by our DFT code.", "Where Zr has a partly filled d or f shell, its levels are less sure, since its structures and spins come from semilocal functionals, and a hybrid too can misplace such a shell.", "Only the nearest neighbours are listed, so longer bonds may be left out.", "In such a compound of Mo, HSE06's gap may be too wide as well as too narrow, and the levels' depths err with it.", "The remaining notes are on the crystal's structure and ground state.", "In a wide-gap oxide of Ti, V, Nb, Ta, Mo or W, the gap in r²SCAN is typically 0 to 15% below the measured edge of absorption, by our tests."], "caution": "Some of these results are doubtful; see the notes after them.", "values": {"host_band_gap_eV": 5.49, "stable_charges": [1, 0], "further_charges_may_be_stable": true, "transition_levels": [{"charges": "+1/0", "above_valence_band_eV": 4.94, "below_conduction_band_eV": 0.54}]}, "structure": {"cell": {"a": 13.753, "b": 9.877, "c": 9.982}, "sites": [["Lu", "8d", 0.1183, 0.2492, 0.0338], ["Mo", "4c", 0, 0.974, 0.25], ["Mo", "8d", 0.1439, 0.3939, 0.383], ["O", "8d", 0.0312, 0.3221, 0.4268], ["O", "8d", 0.0602, 0.1286, 0.8682], ["O", "8d", 0.0858, 0.0778, 0.1684], ["O", "8d", 0.1399, 0.4298, 0.9102], ["O", "8d", 0.1668, 0.3616, 0.2122], ["O", "8d", 0.2364, 0.3216, 0.4826]], "relaxed_in": "r²SCAN", "starting_structure": "a calculated one from the Materials Project"}, "ground_state": {"method": "r²SCAN", "program": "our DFT code", "energy_above_hull_meV_per_atom": 0, "magnetic_order": "none"}, "notes_on_the_results": {"notes": ["The study in r²SCAN has these doubts. At a charge of −1, but for the move of the conduction-band bottom to HSE06's, electrons are bound hardly more deeply than in the perfect crystal, if at all, and may lie on the host. So that charge isn't counted. Whether a charge more negative than 0 is stable isn't known, since that turns on an energy that this method can't give. The hybrid ran only on its structures, so a level beside a charge of −1 isn't settled here either.", "As the Fermi level rises through the gap, the defect's charge goes from +1 to 0. (+1/0) lies 4.94 eV above the valence-band top and 0.54 eV below the conduction-band bottom. No negative state was found to be stable in the gap (though the crossing (0/−1) lies only 0.06 eV inside the conduction band).", "Counting from the valence-band top, the study from r²SCAN's energies, in the same gap, has (+1/0) at 4.67 eV; (0/−1) at 5.18 eV. Not all of that study's levels are settled.", "At a charge of +1, it has 6 O at 2.07 to 2.12 Å, where Lu had 6 O at 2.18 to 2.21 Å. At a charge of 0, with one unpaired electron and 76% of the atoms' spin on four Mo and one Zr, it has 6 O at 2.08 to 2.12 Å, where Lu had 6 O at 2.18 to 2.21 Å.", "In HSE06 some of the charge is in a band at a charge of −3, so that state is left out.", "At a charge of −2, HSE06 leaves a force of 1.5 eV/Å, net of any in the perfect cell, on an atom of a localised state that misses being stable by 0.47 eV, so that state might gain up to some tenths of an eV by relaxing."], "on_the_method": {"known_error": "Twenty donors' levels were 0.13 eV from measured ones on average, but the eight deeper than 0.1 eV were 0.3 off and the worst 1.2."}}, "run_times": {"this_property": ["Our DFT code, r²SCAN single point (68 atoms, 8 k-points): 43 s on 4 vCPUs (Intel Xeon 6975P-C).", "Our DFT code, HSE06 single point with band energies (68 atoms, 4 k-points, bands at 4 k-points): 17 min on 32 vCPUs (AMD EPYC).", "Our DFT code, r²SCAN single point with band energies (68 atoms, 3×3×3 k-mesh, bands at 4 k-points): 2.1 min on 4 vCPUs (Intel Xeon Platinum 8259CL).", "Our DFT code, r²SCAN DFPT Γ-point phonons, permittivity and Born charges with their ground state (68 atoms, 8 k-points, further k-points of its own for the field's response): 8.0 min on 16 vCPUs (AMD EPYC).", "pydefect, finite-size charge corrections, 29 runs: 1 to 3 s each on 4 vCPUs, summing to 61 s.", "Its runs, timed or not, include those on the perfect crystal, and the semilocal search for the defect's structures."]}}